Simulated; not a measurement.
{"formula": "LiAsBr4", "space_group": "C2/c", "property": "spin–orbit splittings at the band edges", "method": {"name": "r²SCAN with spin–orbit coupling", "program": "dft", "known_error": "In our tests on 11 semiconductors with no atom heavier than tellurium, r²SCAN's split-off energies were typically 5% under the measured ones (in Carrier and Wei, arXiv:cond-mat/0403409), while its gaps are usually too narrow, and its spin splittings have had only one test against measurement (Sakano et al., arXiv:1205.3005)."}, "notes": ["The bands, and so the gap, were made self-consistent with spin–orbit coupling, with no atom moved.", "The crystal has an inversion, which with time reversal keeps every level twofold, so no band's spins are split.", "Coordinates of k are in the reciprocal axes of the conventional cell.", "The remaining notes are on the crystal's structure and ground state.", "The gap of a halide in r²SCAN+rVV10 is typically 25 to 35% too narrow, by our tests."], "values": {"r²SCAN_gap_without_the_coupling_eV": 2.79, "r²SCAN_gap_with_the_coupling_eV": 2.74, "valence_top_at": "near k = (0.08, 1, −0.02)", "conduction_bottom_at": "near k = (0.25, 1, 0.1)", "valence_spin_splitting_meV": 0, "valence_spin_splitting_coefficient_α_eV_Å": 0, "conduction_spin_splitting_meV": 0, "conduction_spin_splitting_coefficient_α_eV_Å": 0}, "structure": {"cell": {"a": 7.664, "b": 15.485, "c": 6.65, "beta": 124.91}, "sites": [["Li", "4e", 0, 0.0687, 0.25], ["As", "4e", 0, 0.5827, 0.25], ["Br", "8f", 0.2298, 0.3137, 0.7352], ["Br", "8f", 0.2431, 0.0604, 0.7608]], "relaxed_in": "r²SCAN+rVV10", "starting_structure": "a calculated one from the Alexandria database"}, "ground_state": {"method": "r²SCAN+rVV10", "program": "dft", "energy_above_hull_meV_per_atom": 36, "magnetic_order": "none"}, "notes_on_the_results": {"notes": ["Without the coupling, neither edge is a threefold level that lies clear of the other bands, so no split-off energy is given."]}, "run_times": {"this_property": ["r²SCAN single point, 2 runs (12 atoms): 9 s (36 k-points) and 21 s (120 k-points) on 4 vCPUs (Intel Xeon).", "r²SCAN single point with band energies, 2 runs (12 atoms, 36 k-points): 7 s (bands at 52 k-points) and 11 s (bands at 85 k-points) on 16 vCPUs (Intel Xeon).", "r²SCAN single point with band energies (12 atoms, 36 k-points, bands at 30 k-points): 21 s on 4 vCPUs (Intel Xeon).", "r²SCAN+SOC single point with band energies (12 atoms, 36 k-points, with a search for the band edges over many further k-points): 11 s on 16 vCPUs (Intel Xeon).", "Together these used 11 vCPU-minutes."]}}